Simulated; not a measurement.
{"formula": "BiSb", "space_group": "Pmma", "property": "plasma frequency and Fermi velocity", "method": {"name": "r²SCAN+rVV10", "program": "The DFT code and BoltzTraP2 26.3.1", "known_error": "In our tests on 28 metals, its plasma frequencies missed the measured ones by 13% in the median and were mostly too high, most of all in the magnets Fe and FeSn, at 1.7 and 2.6 times the measured."}, "caution": "Some of these results are doubtful; see the notes after them.", "structure": {"cell": {"a": 4.369, "b": 6.327, "c": 4.818}, "sites": [["Bi", "2e", 0.25, 0, 0.2161], ["Sb", "2f", 0.25, 0.5, 0.3025]], "relaxed_in": "r²SCAN+rVV10", "starting_structure": "a calculated one from the Alexandria database"}, "values": {"plasma_frequency_eV": null, "rms_fermi_velocity_1e5_m_per_s": null, "resistivity_times_mean_free_path_1e-16_ohm_m2": null}, "ground_state": {"method": "r²SCAN+rVV10", "program": "dft", "energy_above_hull_meV_per_atom": 27, "magnetic_order": "none"}, "notes_on_the_results": {"notes": ["The sums over the Fermi surface are at 300 K, without spin–orbit coupling. The plasma frequency is Drude's, unscreened. All electrons are taken to have one mean free path λ, which isn't calculated. Correlations that make electrons heavier are left out. The figures below failed a check, so they are only a guide, and aren't given as values.", "The plasma frequency is 3.29 eV along b, 1.62 along a and 1.53 along c, with a root mean square of 2.29. The root-mean-square velocity is 8.25 × 10⁵ m/s. On their own k-mesh, these sums have 0.098 states per eV and atom at the Fermi level.", "The resistivity times λ is 49.3 × 10⁻¹⁶ Ω m² along b, 131 along a and 155 along c, with a harmonic mean of 87.3.", "These figures aren't settled: between the two densest k-meshes that were used, the lowest, the middle and the highest plasma frequency differ by 0.03, 0.03 and 0.26 eV, and their root mean square by 6%.", "A check of the slopes at some points suggests that the interpolation makes the plasma frequency about 5% too low.", "The remaining notes are on the crystal's structure and ground state.", "The crystal lies 27 meV per atom above another structure of this formula, one from the Materials Project in space group R3m."]}, "run_times": {"this_property": ["r²SCAN+rVV10 single point with band energies (4 atoms, 336 k-points, bands at 108 k-points): 22 s on 4 vCPUs (Intel Xeon).", "r²SCAN+rVV10 single point with band energies, 14 runs (4 atoms, 336 k-points): from 8 s (bands at 264 k-points) to 41 s (bands at 2,370 k-points) on 16 vCPUs (Intel Xeon), summing to 5.1 min.", "BoltzTraP2, band interpolation and Boltzmann transport, 4 runs (4 atoms): from 6 s (5 bands, 108 irreducible k-points) to 23 s (5 bands, 1,752 irreducible k-points) on 4 vCPUs (AMD EPYC), summing to 49 s.", "BoltzTraP2, band interpolation and Boltzmann transport, 2 runs (4 atoms, 6 bands): 79 s (4,740 irreducible k-points) and 9.6 min (12,585 irreducible k-points) on 32 vCPUs.", "Together these used 7.3 vCPU-hours."]}}